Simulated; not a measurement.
{"formula": "Tl2SeCl6", "space_group": "Fm-3m", "property": "band gap", "method": {"name": "HSE06, without phonons or spin–orbit coupling, but for the values that name the coupling", "program": "dft", "known_error": "In our tests on 150 semiconductors to which it gave 1 to 4 eV, HSE06 missed the measured gap by 0.3 eV on average, and was up to about 1 eV too narrow in ionic ones."}, "notes": ["HSE06's band edges were sought on its k-mesh, at points where the ground state's bands lie at or near their edges, and where its own levels pointed to a narrower gap. So a place that symmetry doesn't fix is usually taken from those bands, and is only rough.", "The change that spin–orbit coupling makes to the gap is from HSE06 made self-consistent with it.", "In our tests on five halides of Tl or Pb, HSE06's gap with the coupling was 0.4 to 1.0 eV narrower than the measured one.", "Coordinates of k are in the reciprocal axes of the conventional cell."], "values": {"band_gap_eV": 3.05, "gap_type": "indirect", "valence_top_at": "near k = (0.8, 0.09, 0.02)", "conduction_bottom_at": "L", "least_direct_gap_eV": 3.28, "least_direct_gap_at": "L", "band_gap_with_spin_orbit_eV": 3.03, "least_direct_gap_with_spin_orbit_eV": 3.26}, "structure": {"cell": {"a": 9.779}, "sites": [["Tl", "8c", 0.25, 0.25, 0.25], ["Se", "4a", 0, 0, 0], ["Cl", "24e", 0.2462, 0, 0]], "relaxed_in": "r²SCAN+rVV10", "starting_structure": "a calculated one, made by putting other elements into a structure from the Materials Project or the Crystallography Open Database and relaxing it with the learned potential PET-OMat"}, "ground_state": {"method": "r²SCAN+rVV10", "program": "dft", "energy_above_hull_meV_per_atom": 0, "band_gap_eV": 2.47, "band_gap_with_spin_orbit_eV": 2.45, "magnetic_order": "none"}, "notes_on_the_results": {"notes": ["The remaining notes are on the crystal's structure and ground state.", "The crystal's relaxation began in space group I4/m with 9 atoms in the primitive cell, and ended within 0.03 Å of the higher symmetry of space group Fm-3m."]}, "run_times": {"this_property": ["HSE06 single point with band energies, 2 runs (9 atoms, bands at 2 k-points): 12 s (16 k-points) and 16 s (4×4×4 k-mesh) on 16 vCPUs (Intel Xeon).", "HSE06+SOC single point with band energies (9 atoms, 16 k-points, bands at 2 k-points): 61 s on 16 vCPUs (Intel Xeon).", "Together these used 24 vCPU-minutes."]}}